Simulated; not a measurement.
{"formula": "NaCu2UBr8", "space_group": "P-1", "property": "band gap", "method": {"name": "HSE06, without phonons or spin–orbit coupling", "program": "dft", "known_error": "We have no test on such magnets, and in our tests on four magnetic dioxides of actinides HSE06 missed the measured gap by 0.3 eV on average."}, "notes": ["Whether the gap is direct is judged in the zone of the magnetic cell, which is twice as large as the crystal's primitive cell and folds its bands.", "Spin–orbit coupling, which is left out, splits a partly filled f shell, and may change this gap markedly.", "The remaining notes are on the crystal's structure and ground state.", "r²SCAN binds monovalent Cu in halides too weakly against divalent Cu and the metal, by 0.3 to 0.5 eV for each Cu atom in our tests against measurement. So it makes the real CuCl, CuBr and CuI unstable, and halides with less Cu too stable.", "The ground state's moments on uranium are the spins alone, without the orbital moments that spin–orbit coupling brings. The real moments on uranium, and their order, may be quite different, or they may vanish.", "r²SCAN+U can choose the wrong magnetic order, or give one to a crystal that really has none."], "caution": "The crystal's structure or ground state is in some doubt; see the notes after the results.", "structure": {"cell": {"a": 6.856, "b": 7.066, "c": 8.417, "alpha": 69.6, "beta": 90.31, "gamma": 81.66}, "sites": [["Na", "1a", 0, 0, 0], ["Cu", "2i", 0.4667, 0.3782, 0.1487], ["U", "1b", 0, 0, 0.5], ["Br", "2i", 0.1249, 0.2317, 0.6687], ["Br", "2i", 0.1327, 0.2564, 0.1888], ["Br", "2i", 0.3687, 0.7448, 0.5698], ["Br", "2i", 0.3987, 0.7428, 0.0646]], "relaxed_in": "r²SCAN+U (U = 1 eV on uranium)", "starting_structure": "a calculated one from the Alexandria database"}, "values": {"band_gap_eV": 1.41, "gap_type": "indirect, but nearly direct", "least_direct_gap_eV": 1.42, "band_gap_with_spin_orbit_eV": null, "sizes_of_the_largest_moments_within_atomic_spheres_μB": {"U": 1.93, "Cu": 0.35}}, "ground_state": {"method": "r²SCAN+U", "program": "dft", "energy_above_hull_meV_per_atom": 30, "band_gap_eV": 0.31, "band_gap_with_spin_orbit_eV": 0.23, "magnetic_order": "antiferromagnetic", "kind_of_order_is_decided_in_this_method": false}, "notes_on_the_results": {"notes": ["HSE06 with spin–orbit coupling isn't set up here for magnets. The change that the coupling makes in r²SCAN+U would leave a gap of 1.33 eV, but what it does to this partly filled shell there needn't hold in HSE06.", "The remaining notes are on the crystal's structure and ground state.", "The magnetic order is undecided, since the lowest states are too close to rank with confidence.", "The gap depends on the order: in r²SCAN+U and on the same k-points, another state, with a net moment of 1.0 μB per formula unit, has a gap that is 0.06 eV narrower."]}, "run_times": {"this_property": ["HSE06 single point with band energies, 2 runs (24 atoms, 12 k-points, bands at 7 k-points, spin-polarised): 62 to 81 min each on 32 vCPUs (Intel Xeon).", "PBEsol+U single point, 2 runs (24 atoms, 4 k-points, spin-polarised): 23 s to 11 min each on 4 vCPUs (Intel Xeon).", "PBEsol+U search for the lowest filling of the orbitals (24 atoms, 4 k-points, spin-polarised, light settings): 8.7 min on 4 vCPUs (Intel Xeon).", "Together these used 78 vCPU-hours."]}}